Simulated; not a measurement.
{"formula": "Tl3Br2Cl", "space_group": "Immm", "property": "effective masses", "method": {"name": "r²SCAN+rVV10 without spin–orbit coupling or phonons, as the bare bands' conductivity masses, averaged over each edge's carriers at 300 K", "program": "The DFT code and BoltzTraP2 26.3.1", "known_error": "Without spin–orbit coupling, masses in compounds of Tl, Pb, Bi, Po or At can be far off, and in our tests on two lead chalcogenides were about four times the measured ones or more."}, "notes": ["A carrier's mass is the harmonic mean over directions.", "The distance to the next band is the least at one k-point, among the states within 0.1 eV of the edge.", "Spin–orbit coupling on its heavy atoms can change the masses markedly.", "Coordinates of k are in the reciprocal axes of the conventional cell.", "The remaining notes are on the crystal's structure and ground state.", "Without spin–orbit coupling, the gap in r²SCAN+rVV10 of a halide of Tl or Pb is typically about 10% too narrow.", "With spin–orbit coupling a gap in r²SCAN+rVV10 is usually too narrow, so it needn't be nearer the real one than the gap without."], "values": {"electron_mass_mₑ": 0.34, "electron_masses_by_direction_mₑ": {"along a": 0.33, "along c": 0.33, "along b": 0.35}, "electron_density_of_states_mass_mₑ": 0.8, "effective_density_of_conduction_states_at_300_K_per_cm3": 1.8e+19, "conduction_bottom_at": "zone-boundary point k = (0.5, 0.5, 0)", "distance_to_the_next_conduction_band_eV": 1.01, "hole_mass_mₑ": 0.44, "hole_masses_by_direction_mₑ": {"along b": 0.41, "along a": 0.45, "along c": 0.47}, "hole_density_of_states_mass_mₑ": 1.0, "effective_density_of_valence_states_at_300_K_per_cm3": 2.7e+19, "valence_top_at": "zone-boundary point k = (0.5, 0.5, 0)", "distance_to_the_next_valence_band_eV": 0.6}, "structure": {"cell": {"a": 4.619, "b": 6.529, "c": 13.801}, "sites": [["Tl", "2a", 0, 0, 0], ["Tl", "4i", 0, 0, 0.3418], ["Br", "4j", 0.5, 0, 0.1701], ["Cl", "2d", 0.5, 0, 0.5]], "relaxed_in": "r²SCAN+rVV10", "starting_structure": "a calculated one from the Alexandria database"}, "ground_state": {"method": "r²SCAN+rVV10", "program": "dft", "energy_above_hull_meV_per_atom": 38, "magnetic_order": "none"}, "run_times": {"this_property": ["r²SCAN+rVV10 single point with band energies (6 atoms, 48 k-points, bands at 50 k-points): 7 s on 4 vCPUs (Intel Xeon).", "r²SCAN+rVV10 single point with band energies, 5 runs (6 atoms, 48 k-points): from 7 s (bands at 230 k-points) to 13 s (bands at 257 k-points) on 16 vCPUs, summing to 45 s.", "BoltzTraP2, band interpolation and Boltzmann transport (6 atoms, 3 bands, 711 irreducible k-points): 18 s on 4 vCPUs (Intel Xeon).", "Together these used 14 vCPU-minutes."]}}